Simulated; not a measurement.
{"material": "amorphous Ge₃₂S₃₉Te₂₉", "family": "selector and phase-change alloys", "design": {"base": "Ge", "second": "Te", "second_percent": 29, "third": "S", "third_percent": 39, "fourth": null, "fourth_percent": 0}, "nominal_atomic_percent": {"Ge": 32.0, "S": 39.0, "Te": 29.0}, "method": "One cell of this glass, which learned potentials quenched from the melt and DFT then relaxed. One cell's values scatter about the glass's. The melts were cooled under a load, which was chosen to bring six trial glasses near their measured densities. So fast a quench leaves more disorder than a real glass has, and the composition may really crystallise or unmix. VASP then calculated the cells in r²SCAN+rVV10 at one k-point, without spin. A cell counts as relaxed if no force is over 0.15 eV/Å. A learned potential proposes how the ions follow a strain or a field, and directions in which it slides are pinned. That can leave one cell's modulus a fifth too high. The moduli are Voigt's averages, an upper bound. Neighbours are counted within 0.4 Å of the sum of their covalent radii but not across four-membered rings, and their means are over the atoms. The mean bond length averages each kind of bond's median. The formation energy is from the elements' crystals and molecules, whose runs had their own cutoff and k-meshes, with no correction. The electrons' responses are plain r²SCAN's. The spectrum is of independent electrons on a finer mesh, with the empty bands raised by HSE06's shift. Tauc's line is fitted where α is 100,000 to 400,000 per cm. The index is at 1550 nm, from that spectrum alone. The index leaves out the defects' absorption, below the Tauc gap or under 0.25 eV in r²SCAN. A nearly gapless cell's index can be a fifth from the others'.", "check_against_measurements": {"summary": "Against measurements on chalcogenide films and glasses, this method's mean error, and its root-mean-square error in a change, were: density 3% low and 4% (32 cases, and 1 with no value); Young's modulus 14% low and 20% (32 cases); index 7% high and 11% (18 cases); dielectric constant κ 4% high and 24% (8 cases, and 2 with no value); Tauc gap 22% low and 29% (27 cases). Over amorphous materials of all sorts, they were 1% high and 2% for 50 bond lengths, and 1% high and 13% for 53 coordination numbers. Between like materials the Tauc gap did no better than predicting no change. There were too few cases to judge dielectric constant κ. No formation energy or thermal conductivity was compared.", "properties": {"density": {"bar": "met", "least_change_taken_as_resolved": "10%"}, "Young's modulus": {"bar": "missed, with an error in a change of 20%, against a bar of 13% and 44% for predicting no change", "least_change_taken_as_resolved": "22%"}, "refractive index": {"bar": "missed, with an error in a change of 11%, against a bar of 3.5% and 22% for predicting no change", "least_change_taken_as_resolved": "13%"}, "mean bond length": {"bar": "missed, with an error in a change of 2.7% among films, against a bar of 2% and 22% for predicting no change", "least_change_taken_as_resolved": "4%"}, "mean coordination number": {"bar": "missed, with an error in a change of 13% (15% among films), against a bar of 10% and 69% for predicting no change", "least_change_taken_as_resolved": "17%"}}, "failed": {"Tauc gap, between like materials": "an error in a change of 29%, against a bar of 9% and 24% for predicting no change"}}, "atoms_in_the_cell": {"Ge": 32, "S": 39, "Te": 29}, "density_g_per_cm3": 3.987, "youngs_modulus_gpa": 19.867, "mean_coordination": 2.66, "mean_bond_length_angstrom": 2.409, "formation_energy_ev_per_atom": -0.139, "refractive_index": 2.863, "tauc_gap_ev": 1.134, "bulk_modulus_gpa": 14.407, "shear_modulus_gpa": 7.82, "hse06_gap_between_levels_at_gamma_ev": 0.755, "failures": ["It gave no response to a field. Its ε∞ was very uneven or far too large, as a level in the gap can make it, and is left out."], "structure_from_the_learned_potential": {"cubic_cell_side_angstrom": 14.33, "positions_angstrom": {"Ge": [[5.574, 5.118, 1.404], [12.895, 0.871, 12.676], [6.945, 8.787, 12.058], [0.246, 9.069, 1.137], [4.751, 3.578, 8.852], [2.074, 7.134, 3.306], [12.725, 0.929, 8.363], [6.11, 2.916, 6.765], [1.827, 5.996, 9.151], [6.445, 2.138, 14.017], [10.719, 9.116, 8.96], [12.955, 3.456, 0.696], [11.486, 12.185, 7.245], [0.172, 13.453, 12.023], [10.417, 6.778, 10.704], [5.064, 7.366, 9.209], [2.586, 8.457, 6.82], [0.302, 11.612, 8.867], [3.025, 2.778, 0.496], [5.014, 5.1, 12.428], [0.386, 10.026, 12.126], [1.971, 11.912, 0.15], [6.211, 14.039, 7.637], [8.267, 11.378, 8.003], [2.952, 2.025, 5.453], [12.242, 3.848, 6.751], [7.809, 9.398, 4.874], [10.368, 1.42, 14.149], [12.966, 4.44, 9.974], [13.33, 4.138, 4.112], [3.677, 12.822, 6.37], [14.155, 6.087, 2.905]], "S": [[0.446, 5.44, 10.838], [0.241, 11.28, 1.428], [0.885, 7.188, 7.506], [0.01, 3.624, 6.035], [6.071, 9.193, 10.018], [1.51, 13.965, 13.777], [4.592, 7.452, 7.015], [13.76, 2.293, 9.821], [13.979, 2.779, 13.166], [12.376, 5.532, 8.151], [0.581, 9.508, 10.026], [11.161, 4.718, 11.27], [9.408, 12.607, 6.539], [13.962, 5.451, 0.749], [5.855, 12.832, 5.784], [2.333, 8.241, 1.379], [1.352, 13.304, 10.211], [2.782, 4.291, 8.037], [13.221, 11.672, 12.344], [9.428, 7.288, 8.729], [3.209, 7.191, 10.431], [3.49, 5.022, 14.301], [7.04, 4.122, 13.289], [10.711, 3.547, 0.481], [6.88, 12.63, 9.216], [9.509, 10.791, 9.756], [5.21, 2.143, 4.891], [11.875, 9.942, 7.242], [10.801, 1.272, 11.943], [7.615, 1.404, 7.487], [13.92, 8.387, 13.417], [12.043, 8.297, 10.539], [2.133, 8.942, 4.702], [2.426, 10.574, 12.774], [11.101, 2.035, 7.356], [5.212, 2.683, 1.524], [11.258, 4.586, 4.935], [7.273, 9.628, 7.044], [11.786, 13.373, 9.176]], "Te": [[12.931, 12.978, 5.253], [4.489, 14.001, 2.382], [5.727, 8.391, 3.741], [2.42, 13.858, 4.235], [6.885, 9.35, 1.338], [7.263, 11.23, 12.977], [3.983, 5.39, 3.805], [3.74, 2.665, 11.236], [4.236, 11.55, 1.297], [9.988, 11.5, 13.002], [13.354, 1.922, 2.749], [10.643, 11.584, 2.909], [8.15, 0.489, 0.719], [7.963, 11.588, 3.376], [8.874, 7.165, 12.724], [6.637, 5.34, 9.495], [12.177, 14.073, 0.598], [10.793, 9.9, 0.709], [7.51, 5.029, 6.199], [0.343, 0.014, 6.88], [12.887, 8.353, 2.989], [9.345, 6.376, 2.584], [3.77, 0.361, 8.221], [5.303, 0.654, 12.222], [7.8, 4.226, 3.473], [9.82, 7.722, 4.887], [2.923, 10.814, 8.016], [2.088, 3.407, 3.068], [5.219, 7.894, 13.76]]}}, "structure_relaxed_by_dft": {"cubic_cell_side_angstrom": 14.471, "positions_angstrom": {"Ge": [[5.581, 5.273, 1.398], [13.06, 0.846, 12.806], [7.042, 8.718, 12.126], [0.318, 9.171, 1.165], [4.772, 3.235, 8.921], [2.118, 7.219, 3.381], [12.807, 0.937, 8.487], [6.089, 3.043, 6.738], [1.938, 5.898, 9.219], [6.459, 2.203, 14.151], [10.796, 9.21, 9.094], [13.106, 3.48, 0.66], [11.616, 12.301, 7.422], [0.224, 13.557, 12.17], [10.552, 6.831, 10.825], [5.173, 7.211, 9.259], [2.655, 8.44, 6.958], [0.396, 11.608, 9.059], [2.991, 2.932, 0.398], [4.891, 5.063, 12.548], [0.431, 10.118, 12.29], [2.033, 12.041, 0.175], [6.254, 14.242, 7.567], [8.355, 11.513, 7.985], [2.975, 2.184, 5.495], [12.374, 3.851, 6.823], [7.913, 9.547, 4.835], [10.488, 1.439, 14.298], [13.147, 4.46, 10.098], [13.413, 4.211, 4.144], [3.557, 13.095, 6.519], [14.355, 6.12, 2.929]], "S": [[0.541, 5.39, 10.928], [0.291, 11.384, 1.441], [0.963, 7.126, 7.605], [14.446, 3.578, 6.034], [6.233, 9.035, 10.051], [1.5, 14.103, 13.977], [4.702, 7.482, 7.068], [13.866, 2.285, 9.953], [14.15, 2.769, 13.292], [12.551, 5.522, 8.256], [0.662, 9.517, 10.22], [11.379, 4.812, 11.437], [9.598, 12.7, 6.559], [14.108, 5.481, 0.752], [5.695, 13.031, 5.758], [2.409, 8.371, 1.472], [1.485, 13.333, 10.412], [2.889, 4.265, 8.045], [13.392, 11.774, 12.489], [9.577, 7.329, 8.832], [3.287, 7.178, 10.462], [3.471, 5.205, 0.021], [6.99, 4.169, 13.328], [10.854, 3.576, 0.469], [6.972, 12.816, 9.144], [9.514, 10.887, 9.803], [5.188, 2.296, 4.812], [12.036, 10.07, 7.439], [10.956, 1.268, 12.089], [7.661, 1.434, 7.272], [14.139, 8.469, 13.589], [12.11, 8.429, 10.713], [2.15, 8.965, 4.838], [2.475, 10.689, 12.95], [11.211, 2.046, 7.435], [5.198, 2.799, 1.467], [11.375, 4.67, 5.039], [7.36, 9.776, 7.013], [11.856, 13.525, 9.329]], "Te": [[13.101, 13.082, 5.445], [4.212, 14.378, 2.373], [5.811, 8.538, 3.731], [2.271, 14.125, 4.314], [6.822, 9.566, 1.24], [7.38, 11.203, 12.967], [4.046, 5.473, 3.857], [3.503, 2.711, 11.782], [4.28, 11.859, 1.415], [10.095, 11.534, 13.064], [13.493, 2.002, 2.746], [10.744, 11.721, 2.841], [8.234, 0.595, 0.736], [8.08, 11.758, 3.4], [8.976, 7.123, 12.841], [6.691, 5.155, 9.551], [12.316, 14.216, 0.599], [10.853, 9.985, 0.7], [7.617, 5.115, 6.202], [0.322, 0.003, 7.087], [13.042, 8.4, 2.93], [9.471, 6.505, 2.622], [3.942, 0.518, 8.49], [5.215, 0.693, 12.457], [7.882, 4.341, 3.492], [9.942, 7.894, 4.894], [2.951, 10.872, 8.008], [2.099, 3.553, 3.146], [5.234, 8.031, 13.851]]}}, "run_times": ["melt and quench on a learned NEP in LAMMPS, and an anneal on PET-MAD-S 1.6, 6 runs (100 atoms): 2,361 to 2,422 s each on 4 vCPUs (AMD EPYC).", "r²SCAN+rVV10 relaxation in VASP, 6 runs (100 atoms): 671 to 2,235 s each on 16 vCPUs (AMD EPYC, Intel Xeon).", "r²SCAN response to a field in VASP, 3 runs (100 atoms): 1,436 to 2,419 s each on 16 vCPUs (Intel Xeon).", "r²SCAN+rVV10 force constants in VASP, 3 runs (100 atoms): 406 to 792 s each on 16 vCPUs (AMD EPYC, Intel Xeon).", "r²SCAN+rVV10 elastic constants in VASP, 6 runs (100 atoms): 695 to 1,333 s each on 16 vCPUs (AMD EPYC, Intel Xeon).", "HSE06 levels in VASP, 4 runs (100 atoms): 137 to 240 s each on 16 vCPUs (AMD EPYC, Intel Xeon).", "r²SCAN optical spectrum in VASP, 4 runs (100 atoms): 702 to 1,387 s each on 16 vCPUs (AMD EPYC).", "r²SCAN response to a field in VASP, with no result: 113 s on 16 vCPUs (Intel Xeon)."]}